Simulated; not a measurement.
{"series": "Sb in place of Ge at the dislocations of Ge", "what_changes": "the dislocation", "about": "These values are gathered from the members' own records, and the series may have further members that aren't given here. A pair of members is compared in the methods that have both. The methods disagree on it if two put it in opposite orders, each by more than any stated margin, and it's otherwise too close to tell if one is within that margin. Signs are counted likewise. A percentage is null where the mean size is within the margin. Agreement between methods doesn't show that they're right.", "quantities": [{"quantity": "the binding energy at the best place found, with the Fermi level at mid-gap unless a note says otherwise, in eV (positive for attraction)", "methods_and_checks": ["Plane-wave PAW DFT, on periodic arrays of dislocations 1 to 4 nm apart. r²SCAN relaxed the structures, and the other methods are single points. This kind of calculation missed its small check against measurements. In Si, r²SCAN binds neutral O 44% and neutral B 90% more strongly than measured, and neutral Au 53% more weakly, though measurements average over sites. A weaker check of sites, mostly against images of nitride alloys, passed with 9 of 10: in eight cases in GaN, AlN and diamond (four from one experiment) r²SCAN puts the solute on the observed side of the core, as its size alone would, and in GaN it picks the dislocation that gathers more Al, but not the one that gathers more Mg. Binding energies in other hosts, and the charge levels, are unchecked."], "members": [{"member": "30° Shockley partial", "note": "Its charge is +1 at the core and +1 in the perfect crystal. Its record lists doubts.", "r²SCAN": 0.19, "HSE06": 0.17, "dielectric-dependent r²SCAN hybrid": 0.19}, {"member": "90° Shockley partial (double period)", "note": "Its charge is +1 at the core and +1 in the perfect crystal. Its record lists doubts.", "r²SCAN": 0.23, "HSE06": 0.21, "dielectric-dependent r²SCAN hybrid": 0.23}, {"member": "90° Shockley partial (single period)", "note": "Its charge is −1 at the core and +1 in the perfect crystal. Its record lists doubts.", "r²SCAN": 0.4, "HSE06": 0.33, "dielectric-dependent r²SCAN hybrid": 0.36}, {"member": "Lomer edge dislocation", "note": "Its charge is +1 at the core and +1 in the perfect crystal. Its Fermi level is 12% of the way up the gap. In r²SCAN the clean cell would itself take up charge at that Fermi level, so the neutral line isn't the true reference there. Its record lists other doubts.", "r²SCAN": 0.41, "HSE06": 0.35, "dielectric-dependent r²SCAN hybrid": 0.41}, {"member": "perfect screw dislocation (glide set)", "note": "Its charge is +1 at the core and +1 in the perfect crystal. Its Fermi level is 48% of the way up the gap. In r²SCAN the clean cell would itself take up charge at that Fermi level, so the neutral line isn't the true reference there. Its record lists other doubts.", "r²SCAN": 0.25, "HSE06": 0.23, "dielectric-dependent r²SCAN hybrid": 0.24}], "agreement": {"margin": 0.03, "all methods": {"on_each_member's_sign": {"agree": 5, "disagree": 0}, "on_each_pair's_order": {"agree": 8, "disagree": 0, "too_close_to_tell": 2}}, "HSE06 against r²SCAN": {"on_each_member's_sign": {"agree": 5, "disagree": 0}, "on_each_pair's_order": {"agree": 8, "disagree": 0, "too_close_to_tell": 2}, "mean_difference": -0.038, "mean_absolute_difference_as_percent_of_the_mean_size": 12.8, "mean_absolute_difference_in_changes_between_members_as_percent_of_their_mean_size": 23.0}, "dielectric-dependent r²SCAN hybrid against r²SCAN": {"on_each_member's_sign": {"agree": 5, "disagree": 0}, "on_each_pair's_order": {"agree": 8, "disagree": 0, "too_close_to_tell": 2}, "mean_difference": -0.01, "mean_absolute_difference_as_percent_of_the_mean_size": 3.4, "mean_absolute_difference_in_changes_between_members_as_percent_of_their_mean_size": 14.8}}}]}